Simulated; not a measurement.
{"formula": "Sr3Ca2Bi4", "space_group": "P2_1/c", "property": "relaxed structure and formation energy", "method": {"name": "r²SCAN+rVV10", "program": "our DFT code"}, "notes": ["A learned potential took the relaxation's first steps, and DFT finished it. No distortion of lower symmetry was looked for, except any that an order of spins or orbitals brings, so the crystal may be unstable against one.", "The values with spin–orbit coupling rest on a further run, with no atom moved. All the others leave it out. In our tests on six compounds, our DFT code and VASP differed by 0.01 eV per atom on average in the coupling's effect on the formation energy.", "The hull is built from a list of measured and predicted phases of these elements, in the same method. Most of those were relaxed by a learned potential and then loosely by DFT, which in a few left the potential's cell as it was.", "Without spin–orbit coupling, which lowers free atoms of Tl, Pb, Bi and Po, the cohesive energy is too high.", "A label such as Sr1 counts that element's sites, in the structure's order.", "The formation energy is relative to fcc Sr (ferromagnetic in r²SCAN+rVV10, unlike the real metal; the moments lower that metal by about 8 meV per Sr atom), fcc Ca and rhombohedral Bi.", "Our list of phases has no other structure of this formula, so none was compared.", "Its two gaps alone don't show whether spin–orbit coupling has inverted the bands.", "Without spin–orbit coupling, the gap in r²SCAN+rVV10 of a compound of Pb, Bi or Po can be far wider than the real one, as it is in PbTe and Bi₂Te₃."], "caution": "Some of these results are doubtful; see the notes after them.", "structure": {"cell": {"a": 9.176, "b": 8.692, "c": 8.51, "beta": 112.67}, "sites": [["Sr", "2a", 0, 0, 0], ["Sr", "4e", 0.3253, 0.1899, 0.4507], ["Ca", "4e", 0.2774, 0.6481, 0.2765], ["Bi", "4e", 0.0093, 0.1283, 0.6248], ["Bi", "4e", 0.407, 0.5456, 0.6783]], "relaxed_in": "r²SCAN+rVV10", "before_relaxation": {"source": "a guess, made by putting other elements into another crystal's structure, and relaxing or resizing it with learned potentials", "space_group": "P2_1/c", "cell": {"a": 9.211, "b": 8.779, "c": 8.526, "beta": 112.32}, "sites": [["Sr", "2a", 0, 0, 0], ["Sr", "4e", 0.3298, 0.1948, 0.4473], ["Ca", "4e", 0.2721, 0.6479, 0.2721], ["Bi", "4e", 0.0108, 0.1296, 0.6248], ["Bi", "4e", 0.4083, 0.5476, 0.6778]]}}, "values": {"formation_energy_eV_per_atom": -1.078, "energy_above_hull_meV_per_atom": 5, "cohesive_energy_eV_per_atom": 3.35, "band_gap_eV": 0.13, "gap_is_direct": false, "least_direct_gap_eV": 0.28, "density_g_per_cm3": 6.25, "volume_Å3_per_atom": 34.8, "magnetic_order": "none", "formation_energy_with_spin_orbit_eV_per_atom": -1.06, "band_gap_with_spin_orbit_eV": 0.08, "least_direct_gap_with_spin_orbit_eV": 0.21, "dimensions_of_bonding": 3, "is_polar": false, "nearest_neighbours_Å": {"Bi–Bi": 3.04, "Ca–Bi": 3.16, "Sr–Bi": 3.39}, "neighbours": {"Sr1": "6 Bi (2 at 3.39, 2 at 3.41 and 2 at 3.47 Å) and 2 Ca at 3.93 Å", "Sr2": "7 Bi at 3.39 to 4.00 Å and 1 Ca at 3.76 Å", "Ca": "6 Bi at 3.16 to 3.62 Å and 2 Sr at 3.76 and 3.93 Å", "Bi1": "1 Bi at 3.04 Å, 3 Ca (1 at 3.32, 1 at 3.42 and 1 at 3.62 Å) and 5 Sr at 3.39 to 4.00 Å", "Bi2": "3 Ca (1 at 3.16, 1 at 3.24 and 1 at 3.28 Å) and 5 Sr at 3.39 to 3.82 Å"}, "lowest_mixture_of_other_formulas": [{"formula": "Sr2Ca3Bi4", "space_group": "P2_1/c", "share_of_atoms": 0.667, "formation_energy_eV_per_atom": -1.075, "structure_is_from": "Alexandria"}, {"formula": "Sr4Bi3", "space_group": "Pbam", "share_of_atoms": 0.222, "formation_energy_eV_per_atom": -1.121, "structure_is_by_analogy": true}, {"formula": "Sr11Bi10", "space_group": "I4/mmm", "share_of_atoms": 0.111, "formation_energy_eV_per_atom": -1.06, "structure_is_from": "the Materials Project"}], "energy_above_that_mixture_meV_per_atom": 5}, "notes_on_the_results": {"notes": ["With a gap as narrow as this crystal's, r²SCAN+rVV10 can put the wrong valley lowest, as it does in Ge.", "The Sr₄Bi₃ in the mixture lies 22 meV per atom below a measured form, which is in space group I-43d (COD 4344124).", "The relaxed crystal is itself among the listed phases, one built by analogy with a form of Ba₂Sr₃Bi₄.", "No moments survive from a start with parallel spins.", "The band gap is indirect, from a point near k = (0, 0, 0.36) to a point near k = (0.04, 0.41, −0.02). The least direct gap lies at a point near k = (0.02, 0, −0.41). Here k is in the reciprocal axes of the conventional cell."], "on_the_method": {"known_error": "On compounds with a large volume per atom in our tests, it missed measured formation enthalpies by 0.06 eV per atom and volumes by 1.7% on average. Its competing phases and elements may have used any of our builds. Put on one zero, their energies agreed within 0.13 meV per atom in nine of ten, but about one magnetic run in fifty ended in another state."}}, "run_times": {"relaxation_and_ground_state": ["The learned potential PET-MAD, first guess at the structure, which DFT may not use (18 atoms): 13 s on 4 vCPUs (AMD EPYC).", "Our DFT code, r²SCAN+rVV10 single point, 3 runs (18 atoms): from 9 s (3×3×3 k-mesh, spin-polarised, light settings) to 12 s (16 k-points, spin-polarised) on 16 vCPUs (AMD EPYC), summing to 32 s.", "Our DFT code, r²SCAN+rVV10 single point, 2 runs (18 atoms, 3×3×3 k-mesh): 13 s (light settings) and 18 s on 4 vCPUs (AMD EPYC).", "Our DFT code, r²SCAN+rVV10 relaxation (18 atoms, 36 k-points, 7 steps): 24 s on 16 vCPUs (AMD EPYC).", "Our DFT code, r²SCAN+rVV10 single point with band energies, 5 runs (18 atoms, 40 k-points): from 14 s (bands at 21 k-points) to 35 s (bands at 100 k-points) on 16 vCPUs (AMD EPYC), summing to 1.8 min.", "Our DFT code, r²SCAN+rVV10+SOC single point with band energies, 2 runs (18 atoms, 3×3×3 k-mesh): 33 s (bands at 15 k-points) and 33 s (with a search for the band edges over many further k-points) on 16 vCPUs (AMD EPYC).", "Together these used 63 vCPU-minutes."]}}